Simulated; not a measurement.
{"formula": "CsK2InO3", "space_group": "C2/m", "property": "Bader charges", "method": {"name": "r²SCAN, with Bader's analysis of the density", "program": "our DFT code", "known_error": "In our tests on over 100 crystals, our DFT code's and VASP's mean charges of an element differed by 0.01 e in the median, and by about 0.3 e at most, in perchlorates, where our DFT code's match a calculation with all the electrons."}, "notes": ["A Bader charge is not an oxidation state: in a salt it's usually smaller, and in an alloy it also counts how the atoms share the space.", "Our own script averages the atoms' charges, and gives any maximum of the density on a bond between two like atoms of a non-metal or metalloid to those atoms.", "The remaining notes are on the crystal's structure and ground state.", "The gap in r²SCAN is typically 20 to 30% too narrow, by our tests."], "values": {"mean_charges_e": {"Cs": 0.81, "K": 0.82, "In": 1.66, "O": -1.37}, "mean_basin_volumes_Å3": {"Cs": 34.4, "K": 21.0, "In": 16.6, "O": 19.9}}, "structure": {"cell": {"a": 7.341, "b": 12.133, "c": 6.945, "beta": 99.05}, "sites": [["Cs", "4g", 0, 0.1907, 0], ["K", "4h", 0, 0.2514, 0.5], ["K", "4i", 0.3763, 0, 0.1527], ["In", "4i", 0.1878, 0, 0.6346], ["O", "4i", 0.0953, 0, 0.3296], ["O", "8j", 0.1774, 0.3624, 0.2515]], "relaxed_in": "r²SCAN", "starting_structure": "a calculated one, made by putting other elements into a structure from the Materials Project or the Crystallography Open Database and relaxing it with the learned potential PET-OMat"}, "ground_state": {"method": "r²SCAN", "program": "our DFT code", "energy_above_hull_meV_per_atom": 25, "magnetic_order": "none"}, "run_times": {"this_property": ["Our DFT code, r²SCAN single point with Bader charges (14 atoms, 128 k-points): 46 s on 4 vCPUs (Intel Xeon)."]}}